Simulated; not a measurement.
{"formula": "LaAu2InAl", "space_group": "P4/nmm", "property": "optical response and colour of a metal", "method": {"name": "r²SCAN", "program": "dft", "known_error": "In our tests on 21 metals, its reflectance near 633 nm missed the measured one by 4 percentage points in the median, but by 19 to 28 in copper, TiN and AuAl₂, and in an earlier test by 38 in VN."}, "notes": ["The spectrum is that of independent particles, without local fields or spin–orbit coupling. The free electrons' damping isn't calculated, but taken as 0.1 eV. The transitions between bands are smeared by 0.1 eV, and their lifetimes, which would smooth peaks and dips, are left out.", "A reflectance is a flat surface's at normal incidence, and the colour is that of its mirror reflection in daylight. They and ε are means over polarisations. The film is free-standing and has that mean ε, and the sunlight is AM1.5G. The sphere is far smaller than the wavelength, and a value for a range is a mean over photon energy. The dip is the lowest clear local minimum from 390 to 750 nm, and its place is only rough.", "r²SCAN puts the filled d bands of Au too high, so any transitions from them begin too low, in a true metal by some tenths of an eV. r²SCAN misplaces the f levels of La, so the transitions from or to them are unreliable.", "The lowest plasmon is taken as the first energy at which ε₁ rises through zero with an ε₂ under 2, or under 5 if that zero is sharp. The strongest peak of energy loss can lie far higher. Over 8 eV ε₁ often grazes zero, so the plasmon can be many eV wide, and another zero could have counted. Its energy hasn't been tested against measurement."], "structure": {"origin_choice": 2, "cell": {"a": 4.509, "c": 10.985}, "sites": [["La", "2c", 0.25, 0.25, 0.2377], ["Au", "2a", 0.75, 0.25, 0], ["Au", "2c", 0.25, 0.25, 0.6566], ["In", "2b", 0.75, 0.25, 0.5], ["Al", "2c", 0.25, 0.25, 0.883]], "relaxed_in": "r²SCAN", "starting_structure": "a calculated one from the Open Quantum Materials Database"}, "values": {"unscreened_plasma_energy_of_free_electrons_eV": 5.07, "least_unscreened_plasma_energy_over_polarisations_eV": 4.46, "polarisation_of_plasmon_and_onset": "across c", "lowest_plasmon_eV": 11.33, "interband_onset_eV": null, "reflectance_percent": {"450 nm": 38, "550 nm": 56, "633 nm": 56, "650 nm": 57}, "permittivity_at_633_nm": {"ε1": -5.3, "ε2": 15}, "dip_in_reflectance": {"wavelength_nm": 450, "reflectance_percent": 38}, "interband_ε2": {"0.5 eV": 56, "0.75 eV": 27, "1 eV": 22, "1.25 eV": 22, "1.5 eV": 21, "2 eV": 15, "3 eV": 10, "5 eV": 7.6}, "plasmonic_quality_−ε1/ε2_at_633_nm": 0.35, "colour_CIELAB": {"L*": 79, "a*": -4, "b*": 14, "C*": 15}, "sunlight_absorbed_by_an_opaque_piece_percent": 39, "daylight_through_a_10_nm_film_percent": 34, "width_of_hyperbolic_range_eV": 0.0, "absorption_of_a_small_sphere_in_water_um2_per_um3": {"400 to 700 nm": 22, "700 to 1350 nm": 6.3}, "mean_interband_ε2_from_800_to_2500_nm": 26}, "ground_state": {"method": "r²SCAN", "program": "dft", "energy_above_hull_meV_per_atom": 0, "magnetic_order": "none"}, "notes_on_the_results": {"notes": ["The free electrons' plasma energy is 5.07 eV (5.3 across c and 4.5 along c). The plasmon is given for light polarised across c, where the crystal conducts best. That polarisation's ε₁ first rises through zero at 2.73 eV, but with an ε₂ of 7.8 that is too damped to count as a plasmon. The lowest zero that is sharp, or has little loss, is the plasmon at 11.33 eV.", "Up to 8 eV, the mean ε₂ of the transitions between bands has a local peak of 12 at 3.4 eV. For light polarised across c, the ε₂ of the transitions between bands is already over 1 at 0.3 eV, the lowest energy that is looked at, so no onset is given. A clear window, in which it stays under 1 just above the plasmon, is looked for only where the plasmon lies under 5 eV.", "At 633 nm, by axis, ε is −7.4 + 17i across c and −1.1 + 11i along c. Depending on the polarisation, it reflects 61% across c and 46% along c, a contrast of 15 points.", "Between 0.5 and 5 eV, a small sphere of it in water absorbs with its most prominent peak at 2.63 eV, where its cross-section for each volume is 32 μm² per μm³ and ε is −2.1 + 7.5i for the polarisation that absorbs most. By 5 eV that cross-section has risen further, to 74. The sphere's plasmon needs ε₁ near −3.5 and a small ε₂.", "From 3.38 eV to 4.19 eV, ε₁ is negative for one polarisation and positive for another, and that is the widest of several such stretches. But to count as hyperbolic it has to be larger in size than ε₂ in both, and no such range is 0.05 eV wide. Within that stretch it comes nearest at 3.57 eV, where ε is −1.5 + 11i across c and 1.6 + 11i along c."]}, "run_times": {"this_property": ["r²SCAN single point with independent-particle optics (10 atoms, 256 k-points, 88 empty bands, k·p interpolation between the k-points): 34 min on 4 vCPUs (AMD EPYC)."]}}